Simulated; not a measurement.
{"formula": "Ta3SiTe6", "space_group": "Pnma", "property": "surface energy and work function", "of": {"face": "(0 1 0)", "termination": "3 Te, with Ta3Si at 1.86 Å beneath it as cut"}, "method": {"name": "r²SCAN+rVV10 on a slab", "program": "dft", "known_error": "In our r²SCAN tests, work functions were 0.2 eV too low on average and up to 0.7 (37 faces of 16 crystals), and five elements' mean surface energies within 21% of measurement; compounds' are untested."}, "notes": ["The surface stress is rough: in our test on one face of a metal, it went from 0.8 to 1.9 N/m with the mesh and the thickness.", "Layers, chains or molecules can stay where the learned potential left them, with forces under the limit, so the outer atoms' moves are unsure.", "The cut breaks no bond between nearest neighbours.", "The slab is bare and stoichiometric. A learned potential (PET-OMat) chose its cut and starting positions, from which r²SCAN+rVV10 relaxed it. A reconstruction may have been missed, and no other thickness was tried.", "The values leave out spin–orbit coupling."], "values": {"surface_energy_J_per_m2": 0.19, "cleavage_energy_meV_per_A2": 23.9, "work_function_eV": 4.81, "tensile_surface_stress_averaged_over_directions_N_per_m": 0.0, "outer_atoms_move_out_from_slab_middle_A": {"Te": 0.0}}, "structure": {"cell": {"a": 6.366, "b": 14.222, "c": 11.506}, "sites": [["Ta", "4c", 0.0303, 0.25, 0.188], ["Ta", "4c", 0.3056, 0.25, 0.5316], ["Ta", "4c", 0.3339, 0.25, 0.8358], ["Si", "4c", 0.4252, 0.25, 0.0751], ["Te", "8d", 0.1476, 0.1223, 0.998], ["Te", "8d", 0.153, 0.1171, 0.6816], ["Te", "8d", 0.2018, 0.1185, 0.3437]], "relaxed_in": "r²SCAN+rVV10", "starting_structure": "a calculated one from the Materials Project", "slab": {"atoms": 40, "thickness_A": 14.2, "surface_cell": {"a": 6.37, "b": 11.51, "gamma": 90.0}}}, "ground_state": {"method": "r²SCAN+rVV10", "program": "dft", "energy_above_hull_meV_per_atom": 0, "magnetic_order": "none"}, "notes_on_the_results": {"notes": ["The remaining notes are on the crystal's structure and ground state.", "The ground state's Fermi level lies about 0.6 eV below a gap of about 0.3 eV, with 4 holes between them for every 40 atoms."]}, "run_times": {"this_property": ["The learned potential PET-OMat, first guess at the structure, which DFT may not use (40 atoms): 10 s on 4 vCPUs (AMD EPYC).", "The learned potential PET-OMat, screening and relaxations of candidate slabs, 2 runs (6 faces): 5.7 min (at most 112 atoms) and 9.8 min (at most 143 atoms) on 16 vCPUs (AMD EPYC).", "r²SCAN+rVV10 relaxation in a fixed cell (40 atoms, 24 k-points, cell with vacuum, 5 steps): 58 s on 16 vCPUs (AMD EPYC).", "r²SCAN+rVV10 single point (40 atoms, 45 k-points, cell with vacuum): 4 s on one H100 GPU.", "r²SCAN+rVV10 single point (40 atoms, 225 k-points): 45 s on 16 vCPUs (AMD EPYC).", "Together these used 4.6 vCPU-hours and 4 s of an H100."]}}